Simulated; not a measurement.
{"formula": "LaCo4Ga8", "space_group": "I4/mmm", "property": "plasma frequency and Fermi velocity", "method": {"name": "r²SCAN", "program": "The DFT code and BoltzTraP2 26.3.1", "known_error": "In our tests on 28 metals, its plasma frequencies missed the measured ones by 13% in the median and were mostly too high, most of all in the magnets Fe and FeSn, at 1.7 and 2.6 times the measured."}, "notes": ["BoltzTraP2 interpolated the bands from 714 irreducible k-points. The sums over the Fermi surface are at 300 K, without spin–orbit coupling. The plasma frequency is Drude's, unscreened. All electrons are taken to have one mean free path λ, which isn't calculated. Correlations that make electrons heavier are left out.", "These are the figures of the magnetic order that is given, and can change much with that order.", "The remaining notes are on the crystal's structure and ground state.", "r²SCAN puts the magnetic metals Cr, Fe and Co too low in energy beside many of their compounds, so one that has been made can seem unstable, most of all where that element is among its competing phases.", "r²SCAN can give a metal moments that are too large, or that the real one lacks, and can choose the wrong order."], "caution": "The crystal's structure or ground state is in some doubt; see the notes after the results.", "structure": {"cell": {"a": 8.767, "c": 5.057}, "sites": [["La", "2a", 0, 0, 0], ["Co", "8f", 0.25, 0.25, 0.25], ["Ga", "8i", 0.3465, 0, 0], ["Ga", "8j", 0.2694, 0.5, 0]], "relaxed_in": "r²SCAN", "starting_structure": "a calculated one from the Alexandria database"}, "values": {"plasma_frequency_eV": 4.07, "rms_fermi_velocity_1e5_m_per_s": 4.28, "resistivity_times_mean_free_path_1e-16_ohm_m2": 15.6, "lowest_plasma_frequency_eV": 3.87, "highest_plasma_frequency_eV": 4.17, "resistivity_times_mean_free_path_along_best_axis_1e-16_ohm_m2": 15.6, "resistivity_times_mean_free_path_along_worst_axis_1e-16_ohm_m2": 15.7, "spin_polarisation_of_current_percent": 61}, "ground_state": {"method": "r²SCAN", "program": "dft", "energy_above_hull_meV_per_atom": 76, "magnetic_order": "ferromagnetic", "kind_of_order_is_decided_in_this_method": false}, "notes_on_the_results": {"notes": ["The plasma frequency is 4.17 eV in the ab plane and 3.87 along c, with a root mean square of 4.07.", "The resistivity times λ is 15.7 × 10⁻¹⁶ Ω m² in the ab plane and 15.6 along c, with a harmonic mean of 15.6.", "The mean plasma frequency is 3.65 eV for the majority spin and 1.80 eV for the minority spin, which add in squares. In these sums the two spins have 0.16 and 0.36 states per eV and atom, with root-mean-square velocities of 6.91 and 2.28 × 10⁵ m/s. With one relaxation time, the current's spin polarisation is 61%, in favour of the majority spin.", "The remaining notes are on the crystal's structure and ground state.", "The magnetic order is undecided, since the lowest states are too close to rank with confidence."]}, "run_times": {"this_property": ["r²SCAN single point with band energies, 8 runs (13 atoms, 500 k-points, spin-polarised): from 19 s (bands at 120 k-points) to 93 s (bands at 320 k-points) on 16 vCPUs, summing to 6.1 min.", "BoltzTraP2, band interpolation and Boltzmann transport, 4 runs (13 atoms): from 9 s (13 bands, 51 irreducible k-points) to 18 s (14 bands, 714 irreducible k-points) on 4 vCPUs (Intel Xeon), summing to 53 s.", "Together these used 1.7 vCPU-hours."]}}